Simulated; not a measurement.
{"formula": "HfRh4Zn3", "space_group": "P4/mmm", "property": "surface energy and work function", "of": {"face": "(1 0 1)", "terminations": ["half a plane of Rh, with HfZn at 0.92 Å beneath it as cut", "half a plane of Rh, with 2 Zn at 0.92 Å beneath it as cut"]}, "method": {"name": "r²SCAN on a slab", "program": "dft", "known_error": "In our r²SCAN tests, work functions were 0.2 eV too low on average and up to 0.7 (37 faces of 16 crystals), and five elements' mean surface energies within 21% of measurement; compounds' are untested."}, "notes": ["The surface stress is rough: in our test on one face of a metal, it went from 0.8 to 1.9 N/m with the mesh and the thickness.", "The cut leaves half of one plane on each side, and a face that ends in a whole plane can have very different values.", "The slab's two sides differ, so its energy and stress are their means, and any pair of numbers is in the order of the terminations.", "The slab is bare and stoichiometric. A learned potential (PET-OMat) chose its cut and starting positions, from which r²SCAN relaxed it, with its middle held. A reconstruction may have been missed, and no other thickness was tried.", "The values leave out spin–orbit coupling."], "structure": {"cell": {"a": 4.305, "c": 6.113}, "sites": [["Hf", "1a", 0, 0, 0], ["Rh", "4i", 0, 0.5, 0.2602], ["Zn", "1b", 0, 0, 0.5], ["Zn", "1c", 0.5, 0.5, 0], ["Zn", "1d", 0.5, 0.5, 0.5]], "relaxed_in": "r²SCAN", "starting_structure": "a calculated one from the Open Quantum Materials Database", "slab": {"atoms": 24, "thickness_A": 10.6, "surface_cell": {"a": 4.31, "b": 7.48, "gamma": 90.0}}}, "values": {"mean_surface_energy_J_per_m2": 2.35, "work_function_eV": [4.17, 4.63], "mean_tensile_surface_stress_averaged_over_directions_N_per_m": 1.8, "outer_atoms_move_out_from_slab_middle_A": [{"Rh": -0.23}, {"Rh": -0.25}]}, "ground_state": {"method": "r²SCAN", "program": "dft", "energy_above_hull_meV_per_atom": 0, "magnetic_order": "none"}, "notes_on_the_results": {"notes": ["The cut breaks 31.1 Rh–Zn (2.60 to 2.68 Å), 18.6 Rh–Rh (2.93 to 3.04 Å), 9.3 Hf–Zn (3.04 to 3.06 Å), 9.3 Zn–Zn (3.04 to 3.06 Å) and 6.2 Hf–Rh (2.68 Å) bonds per nm², for the two new faces together.", "Another cut of this face gives 2.37 J/m², as the mean of its two sides.", "Another cut of this face gives 2.39 J/m², as the mean of its two sides.", "Another cut of this face gives 2.31 J/m²."]}, "run_times": {"this_property": ["The learned potential PET-OMat, first guess at the structure, which DFT may not use (8 atoms): 10 s on 4 vCPUs (Intel Xeon).", "The learned potential PET-OMat, screening and relaxations of candidate slabs, 4 runs (at most 112 atoms): from 33 s (1 face) to 3.6 min (13 faces) on 16 vCPUs (AMD EPYC), summing to 5.5 min.", "r²SCAN relaxation in a fixed cell, 6 runs (cell with vacuum): from 31 s (24 atoms, 81 k-points, 4 steps) to 5.1 min (48 atoms, 25 k-points, 5 steps) on 16 vCPUs (Intel Xeon), summing to 11 min.", "r²SCAN single point, 7 runs: from 36 s (16 atoms, 1,064 k-points) to 4.9 min (48 atoms, 56 k-points, cell with vacuum) on 16 vCPUs (Intel Xeon), summing to 13 min.", "r²SCAN single point, 3 runs (8 atoms): from 24 s (1,859 k-points) to 71 s (1,976 k-points) on 4 vCPUs (Intel Xeon), summing to 2.3 min.", "Together these used 8.0 vCPU-hours.", "These runs were for 6 cuts of its faces together."]}}